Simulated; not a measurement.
{"material": "amorphous Al₀.₅Mg₀.₅O₁.₀₇N₀.₁₂ on 4H-SiC", "family": "amorphous insulators on GaN and silicon carbide", "design": {"channel": "4H-SiC", "host": "Al", "guest": "Mg", "share": 0.5, "nitrogen": 0.1}, "what": "one periodic stack of amorphous Al₀.₅Mg₀.₅O₁.₀₇N₀.₁₂ and 4H-SiC(0001), with two interfaces", "formula": "Al28Mg28C120H24N8O70Si120", "method": "Quenched from the melt with the learned potential PET-MAD, and partly relaxed in r²SCAN with the channel's inner planes held. The barriers use this stack's line-up, HSE06 edges for the channel, and dielectric-dependent PBE0 edges for the vibrating glass. The channel is two mirrored halves, whose backs are capped with hydrogen and face each other across a gap.", "check_against_measurements": {"summary": "Barriers for holes were compared with 18 photoemission values from three groups, mostly of simple oxides on GaN. A change of insulator within one group's values was 0.63 eV off, against 1.03 eV for predicting no change, but among the metal oxides alone it was hardly better than predicting no change. Barriers for electrons failed the same check (1.6 eV off, no better than no change), and oxynitrides, the interface's own dipole and the other properties are unchecked.", "properties": {"barrier for holes": {"bar": "missed, with an error in a change of 0.63 eV, where 0.5 was allowed and predicting no change gives 1.03", "least_change_taken_as_resolved": "0.65 eV"}}, "failed": {"barrier for electrons": "an error in a change of 1.63 eV, against a bar of 0.50 and 1.60 for predicting no change"}}, "known_limit": "Against 12 measured cases on GaN and SiC, ten of this method's conduction edges were within about 0.8 eV, as often high as low. MgO's was about 3 eV too low, and that of an oxide of Al and Ti 1.5 eV too high. So a change in the barrier for electrons between insulators was no better than predicting none.", "caveats": ["By our own rule, a cell is partly crystallised if its cations' strongest Bragg peak is over half a perfect crystal's. Glassy ones have 0.15 to 0.4 of it, and some lie between.", "The hybrid's gaps of these glasses can miss those of real films by about 2 eV either way. Silica's is 9.9 eV against a measured 8.9 (Afanas'ev and Stesmans, 2000), and MgO's barriers on GaN are 2.3 eV for holes and 0.1 for electrons, against a measured 1.2 and 2.8 (Supardan and colleagues, 2019)."], "why_null": "On GaN, this method put the conduction edge about 3 eV too low for MgO, and 1.5 eV too high for an oxide of Al and Ti, so it gives no barrier for electrons for insulators like those.", "against_photoemission": "This very pair wasn't compared. In the check's Al₂O₃ on 4H-SiC, the insulator's conduction edge over the channel's valence edge is 0.82 eV below one group's measured value, and the barrier for holes is 0.71 eV above one group's measured value. In the check's Al₂Hf₂O₇ on 4H-SiC, the insulator's conduction edge over the channel's valence edge is 0.24 eV below one group's measured value, and the barrier for holes is 1.01 eV above one group's measured value. Nitrogen moves the valence edge, and this design may miss by another amount.", "quench_ps": 13.8, "partly_crystallised": false, "strongest_bragg_peak_of_the_cations": 0.279, "barriers_ev": {"electrons": null, "holes": 1.363}, "r2scan_gap_at_one_k_point_ev": 2.724, "largest_force_left_ev_angstrom": 0.041, "structure_from_learned_potential": {"lattice_angstrom": [[9.228, 5.328, 0.0], [-9.228, 5.328, 0.0], [0.0, 0.0, 45.612]], "sites_fractional": [["Si", 0.0087, 0.5071, 0.6019], ["Si", 0.1731, 0.8381, 0.6019], ["Si", 0.9992, 0.999, 0.6018], ["Si", 0.1714, 0.3417, 0.6006], ["Si", 0.3388, 0.6717, 0.5996], ["Si", 0.3379, 0.1748, 0.601], ["Si", 0.5039, 0.5056, 0.5985], ["Si", 0.6691, 0.8354, 0.5998], ["Si", 0.5024, 0.0038, 0.6013], ["Si", 0.6679, 0.3391, 0.6011], ["Si", 0.8355, 0.6711, 0.6002], ["Si", 0.8378, 0.1709, 0.6016], ["C", 0.1722, 0.6726, 0.5871], ["C", 0.3364, 0.0054, 0.5879], ["C", 0.1669, 0.1697, 0.5885], ["C", 0.3368, 0.5048, 0.5861], ["C", 0.5037, 0.8384, 0.5869], ["C", 0.5024, 0.3379, 0.5861], ["C", 0.6707, 0.6709, 0.5859], ["C", 0.8357, 0.0026, 0.5873], ["C", 0.6692, 0.1709, 0.5883], ["C", 0.8384, 0.5042, 0.5882], ["C", 0.0048, 0.8359, 0.5878], ["C", 0.0035, 0.3385, 0.5877], ["Si", 0.1673, 0.6677, 0.5456], ["Si", 0.3337, 0.0008, 0.5459], ["Si", 0.1663, 0.167, 0.5461], ["Si", 0.3335, 0.5006, 0.545], ["Si", 0.5006, 0.8344, 0.5454], ["Si", 0.5002, 0.3337, 0.5451], ["Si", 0.6675, 0.6674, 0.5449], ["Si", 0.8338, 0.0004, 0.5457], ["Si", 0.6669, 0.1673, 0.5461], ["Si", 0.8344, 0.5005, 0.546], ["Si", 0.001, 0.8337, 0.5458], ["Si", 0.0004, 0.3342, 0.5459], ["C", 0.1667, 0.5, 0.5319], ["C", 0.3333, 0.8333, 0.5319], ["C", 0.1667, 1.0, 0.5319], ["C", 0.3333, 0.3333, 0.5319], ["C", 0.5, 0.6667, 0.5319], ["C", 0.5, 0.1667, 0.5319], ["C", 0.6667, 0.5, 0.5319], ["C", 0.8333, 0.8333, 0.5319], ["C", 0.6667, 1.0, 0.5319], ["C", 0.8333, 0.3333, 0.5319], ["C", 0.0, 0.6667, 0.5319], ["C", 0.0, 0.1667, 0.5319], ["Si", 0.1667, 0.5, 0.4904], ["Si", 0.3333, 0.8333, 0.4904], ["Si", 0.1667, 1.0, 0.4904], ["Si", 0.3333, 0.3333, 0.4904], ["Si", 0.5, 0.6667, 0.4904], ["Si", 0.5, 0.1667, 0.4904], ["Si", 0.6667, 0.5, 0.4904], ["Si", 0.8333, 0.8333, 0.4904], ["Si", 0.6667, 1.0, 0.4904], ["Si", 0.8333, 0.3333, 0.4904], ["Si", 0.0, 0.6667, 0.4904], ["Si", 0.0, 0.1667, 0.4904], ["C", 0.1667, 0.6667, 0.4766], ["C", 0.3333, 0.0, 0.4766], ["C", 0.1667, 0.1667, 0.4766], ["C", 0.3333, 0.5, 0.4766], ["C", 0.5, 0.8333, 0.4766], ["C", 0.5, 0.3333, 0.4766], ["C", 0.6667, 0.6667, 0.4766], ["C", 0.8333, 0.0, 0.4766], ["C", 0.6667, 0.1667, 0.4766], ["C", 0.8333, 0.5, 0.4766], ["C", 0.0, 0.8333, 0.4766], ["C", 0.0, 0.3333, 0.4766], ["Si", 0.1667, 0.6667, 0.4352], ["Si", 0.3333, 0.0, 0.4352], ["Si", 0.1667, 0.1667, 0.4352], ["Si", 0.3333, 0.5, 0.4352], ["Si", 0.5, 0.8333, 0.4352], ["Si", 0.5, 0.3333, 0.4352], ["Si", 0.6667, 0.6667, 0.4352], ["Si", 0.8333, 0.0, 0.4352], ["Si", 0.6667, 0.1667, 0.4352], ["Si", 0.8333, 0.5, 0.4352], ["Si", 0.0, 0.8333, 0.4352], ["Si", 0.0, 0.3333, 0.4352], ["C", 1.0, 0.5, 0.4215], ["C", 0.1667, 0.8333, 0.4215], ["C", 0.0, 0.0, 0.4215], ["C", 0.1667, 0.3333, 0.4215], ["C", 0.3333, 0.6667, 0.4215], ["C", 0.3333, 0.1667, 0.4215], ["C", 0.5, 0.5, 0.4215], ["C", 0.6667, 0.8333, 0.4215], ["C", 0.5, 1.0, 0.4215], ["C", 0.6667, 0.3333, 0.4215], ["C", 0.8333, 0.6667, 0.4215], ["C", 0.8333, 0.1667, 0.4215], ["Si", 1.0, 0.5, 0.38], ["Si", 0.1667, 0.8333, 0.38], ["Si", 0.0, 0.0, 0.38], ["Si", 0.1667, 0.3333, 0.38], ["Si", 0.3333, 0.6667, 0.38], ["Si", 0.3333, 0.1667, 0.38], ["Si", 0.5, 0.5, 0.38], ["Si", 0.6667, 0.8333, 0.38], ["Si", 0.5, 1.0, 0.38], ["Si", 0.6667, 0.3333, 0.38], ["Si", 0.8333, 0.6667, 0.38], ["Si", 0.8333, 0.1667, 0.38], ["C", 0.1667, 0.6667, 0.3662], ["C", 0.3333, 0.0, 0.3662], ["C", 0.1667, 0.1667, 0.3662], ["C", 0.3333, 0.5, 0.3662], ["C", 0.5, 0.8333, 0.3662], ["C", 0.5, 0.3333, 0.3662], ["C", 0.6667, 0.6667, 0.3662], ["C", 0.8333, 0.0, 0.3662], ["C", 0.6667, 0.1667, 0.3662], ["C", 0.8333, 0.5, 0.3662], ["C", 0.0, 0.8333, 0.3662], ["C", 0.0, 0.3333, 0.3662], ["H", 0.1667, 0.6667, 0.3427], ["H", 0.3333, 0.0, 0.3427], ["H", 0.1667, 0.1667, 0.3427], ["H", 0.3333, 0.5, 0.3427], ["H", 0.5, 0.8333, 0.3427], ["H", 0.5, 0.3333, 0.3427], ["H", 0.6667, 0.6667, 0.3427], ["H", 0.8333, 0.0, 0.3427], ["H", 0.6667, 0.1667, 0.3427], ["H", 0.8333, 0.5, 0.3427], ["H", 0.0, 0.8333, 0.3427], ["H", 0.0, 0.3333, 0.3427], ["Si", 0.0005, 0.5034, 0.0006], ["Si", 0.1681, 0.8327, 0.9995], ["Si", 0.0022, 0.0041, 0.0015], ["Si", 0.1655, 0.3345, 0.9983], ["Si", 0.3353, 0.6682, 0.0017], ["Si", 0.3335, 0.168, 0.9982], ["Si", 0.4996, 0.5005, 0.0014], ["Si", 0.6708, 0.8356, 0.9975], ["Si", 0.4972, 0.0001, 0.9987], ["Si", 0.6669, 0.3377, 0.0005], ["Si", 0.835, 0.6733, 0.0025], ["Si", 0.8289, 0.1648, 0.9984], ["C", 0.1661, 0.6662, 0.0142], ["C", 0.3327, 0.0014, 0.0132], ["C", 0.1689, 0.1708, 0.0132], ["C", 0.3318, 0.4983, 0.0139], ["C", 0.5042, 0.8368, 0.0132], ["C", 0.5001, 0.3336, 0.0138], ["C", 0.6663, 0.6689, 0.0139], ["C", 0.8331, 0.0021, 0.0134], ["C", 0.6655, 0.169, 0.0125], ["C", 0.8341, 0.5033, 0.0138], ["C", 0.0026, 0.8366, 0.0144], ["C", 0.9978, 0.3338, 0.0122], ["Si", 0.1665, 0.6666, 0.0555], ["Si", 0.3333, 0.0003, 0.0547], ["Si", 0.1675, 0.1677, 0.0549], ["Si", 0.3327, 0.4991, 0.0553], ["Si", 0.5015, 0.8345, 0.0548], ["Si", 0.4997, 0.3327, 0.0553], ["Si", 0.6664, 0.6676, 0.0554], ["Si", 0.8326, 0.0003, 0.0549], ["Si", 0.6662, 0.1667, 0.0548], ["Si", 0.8334, 0.5003, 0.0557], ["Si", 0.0009, 0.8342, 0.0557], ["Si", 0.9998, 0.3331, 0.0547], ["C", 0.1667, 0.5, 0.0689], ["C", 0.3333, 0.8333, 0.0689], ["C", 0.1667, 1.0, 0.0689], ["C", 0.3333, 0.3333, 0.0689], ["C", 0.5, 0.6667, 0.0689], ["C", 0.5, 0.1667, 0.0689], ["C", 0.6667, 0.5, 0.0689], ["C", 0.8333, 0.8333, 0.0689], ["C", 0.6667, 1.0, 0.0689], ["C", 0.8333, 0.3333, 0.0689], ["C", 0.0, 0.6667, 0.0689], ["C", 0.0, 0.1667, 0.0689], ["Si", 0.1667, 0.5, 0.1104], ["Si", 0.3333, 0.8333, 0.1104], ["Si", 0.1667, 1.0, 0.1104], ["Si", 0.3333, 0.3333, 0.1104], ["Si", 0.5, 0.6667, 0.1104], ["Si", 0.5, 0.1667, 0.1104], ["Si", 0.6667, 0.5, 0.1104], ["Si", 0.8333, 0.8333, 0.1104], ["Si", 0.6667, 1.0, 0.1104], ["Si", 0.8333, 0.3333, 0.1104], ["Si", 0.0, 0.6667, 0.1104], ["Si", 0.0, 0.1667, 0.1104], ["C", 0.1667, 0.6667, 0.1242], ["C", 0.3333, 0.0, 0.1242], ["C", 0.1667, 0.1667, 0.1242], ["C", 0.3333, 0.5, 0.1242], ["C", 0.5, 0.8333, 0.1242], ["C", 0.5, 0.3333, 0.1242], ["C", 0.6667, 0.6667, 0.1242], ["C", 0.8333, 0.0, 0.1242], ["C", 0.6667, 0.1667, 0.1242], ["C", 0.8333, 0.5, 0.1242], ["C", 0.0, 0.8333, 0.1242], ["C", 0.0, 0.3333, 0.1242], ["Si", 0.1667, 0.6667, 0.1656], ["Si", 0.3333, 0.0, 0.1656], ["Si", 0.1667, 0.1667, 0.1656], ["Si", 0.3333, 0.5, 0.1656], ["Si", 0.5, 0.8333, 0.1656], ["Si", 0.5, 0.3333, 0.1656], ["Si", 0.6667, 0.6667, 0.1656], ["Si", 0.8333, 0.0, 0.1656], ["Si", 0.6667, 0.1667, 0.1656], ["Si", 0.8333, 0.5, 0.1656], ["Si", 0.0, 0.8333, 0.1656], ["Si", 0.0, 0.3333, 0.1656], ["C", 1.0, 0.5, 0.1793], ["C", 0.1667, 0.8333, 0.1793], ["C", 0.0, 0.0, 0.1793], ["C", 0.1667, 0.3333, 0.1793], ["C", 0.3333, 0.6667, 0.1793], ["C", 0.3333, 0.1667, 0.1793], ["C", 0.5, 0.5, 0.1793], ["C", 0.6667, 0.8333, 0.1793], ["C", 0.5, 1.0, 0.1793], ["C", 0.6667, 0.3333, 0.1793], ["C", 0.8333, 0.6667, 0.1793], ["C", 0.8333, 0.1667, 0.1793], ["Si", 1.0, 0.5, 0.2208], ["Si", 0.1667, 0.8333, 0.2208], ["Si", 0.0, 0.0, 0.2208], ["Si", 0.1667, 0.3333, 0.2208], ["Si", 0.3333, 0.6667, 0.2208], ["Si", 0.3333, 0.1667, 0.2208], ["Si", 0.5, 0.5, 0.2208], ["Si", 0.6667, 0.8333, 0.2208], ["Si", 0.5, 1.0, 0.2208], ["Si", 0.6667, 0.3333, 0.2208], ["Si", 0.8333, 0.6667, 0.2208], ["Si", 0.8333, 0.1667, 0.2208], ["C", 0.1667, 0.6667, 0.2346], ["C", 0.3333, 0.0, 0.2346], ["C", 0.1667, 0.1667, 0.2346], ["C", 0.3333, 0.5, 0.2346], ["C", 0.5, 0.8333, 0.2346], ["C", 0.5, 0.3333, 0.2346], ["C", 0.6667, 0.6667, 0.2346], ["C", 0.8333, 0.0, 0.2346], ["C", 0.6667, 0.1667, 0.2346], ["C", 0.8333, 0.5, 0.2346], ["C", 0.0, 0.8333, 0.2346], ["C", 0.0, 0.3333, 0.2346], ["H", 0.1667, 0.6667, 0.2581], ["H", 0.3333, 0.0, 0.2581], ["H", 0.1667, 0.1667, 0.2581], ["H", 0.3333, 0.5, 0.2581], ["H", 0.5, 0.8333, 0.2581], ["H", 0.5, 0.3333, 0.2581], ["H", 0.6667, 0.6667, 0.2581], ["H", 0.8333, 0.0, 0.2581], ["H", 0.6667, 0.1667, 0.2581], ["H", 0.8333, 0.5, 0.2581], ["H", 0.0, 0.8333, 0.2581], ["H", 0.0, 0.3333, 0.2581], ["Mg", 0.1602, 0.2505, 0.8552], ["Al", 0.3414, 0.6982, 0.7186], ["N", 0.3717, 0.2849, 0.7834], ["Mg", 0.677, 0.0245, 0.6615], ["O", 0.9552, 0.6748, 0.7463], ["O", 0.8226, 0.5137, 0.6797], ["Al", 0.184, 0.1556, 0.7698], ["Al", 0.198, 0.2081, 0.7181], ["O", 0.1267, 0.0452, 0.8014], ["O", 0.5003, 0.4944, 0.9651], ["O", 0.9665, 0.0832, 0.8487], ["O", 0.2772, 0.7193, 0.8098], ["O", 0.1971, 0.0523, 0.7385], ["Mg", 0.509, 0.1905, 0.6664], ["Al", 0.69, 0.537, 0.8907], ["O", 0.8433, 0.6803, 0.9654], ["Al", 0.6673, 0.5065, 0.6578], ["Mg", 0.1547, 0.1605, 0.9413], ["O", 0.674, 0.3701, 0.963], ["O", 0.3165, 0.2005, 0.8491], ["O", 0.6682, 0.4286, 0.8595], ["Al", 0.3987, 0.9254, 0.8908], ["Al", 0.6887, 0.2, 0.7287], ["O", 0.3455, 0.191, 0.6369], ["O", 0.1741, 0.8224, 0.9643], ["O", 0.6874, 0.1971, 0.6874], ["O", 0.0111, 0.5919, 0.8591], ["O", 0.2285, 0.8147, 0.9089], ["O", 0.8182, 0.1616, 0.9621], ["Mg", 0.1556, 0.7711, 0.8407], ["O", 0.5339, 0.2039, 0.7403], ["O", 0.9579, 0.883, 0.9137], ["Mg", 0.8047, 0.0869, 0.8279], ["N", 0.0638, 0.1983, 0.7461], ["Al", 0.013, 0.4351, 0.8678], ["O", 0.3995, 0.0374, 0.8067], ["Al", 0.8393, 0.8404, 0.6636], ["O", 0.7171, 0.0592, 0.7378], ["O", 0.9945, 0.5034, 0.7881], ["O", 0.6301, 0.5296, 0.7378], ["Al", 0.1789, 0.5134, 0.6618], ["O", 0.5392, 0.4018, 0.911], ["Al", 0.8615, 0.8456, 0.9465], ["O", 0.6059, 0.9284, 0.8175], ["Mg", 0.3583, 0.0152, 0.7292], ["O", 0.9873, 0.9788, 0.6378], ["O", 0.3612, 0.5207, 0.6786], ["Mg", 0.8634, 0.8696, 0.876], ["Al", 0.8699, 0.4965, 0.7614], ["O", 0.5371, 0.647, 0.7859], ["Mg", 0.6777, 0.889, 0.7139], ["O", 0.3391, 0.663, 0.9667], ["O", 0.4974, 0.9974, 0.6378], ["N", 0.6858, 0.8322, 0.9592], ["Mg", 0.9914, 0.1691, 0.6657], ["O", 0.3611, 0.872, 0.8551], ["Mg", 0.9998, 0.8752, 0.7357], ["Al", 0.8388, 0.5272, 0.9485], ["Al", 0.8683, 0.067, 0.7568], ["Al", 0.4904, 0.5082, 0.7082], ["O", 0.2202, 0.6787, 0.684], ["O", 0.3478, 0.0006, 0.6845], ["Al", 0.0013, 0.3512, 0.8019], ["O", 0.148, 0.3252, 0.9619], ["O", 0.9691, 0.8173, 0.6875], ["Mg", 0.2229, 0.4208, 0.9026], ["Mg", 0.0221, 0.7369, 0.8931], ["O", 0.5535, 0.9185, 0.9022], ["Al", 0.9902, 0.9497, 0.8282], ["Al", 0.4992, 0.3444, 0.947], ["Mg", 0.2271, 0.6791, 0.9365], ["O", 0.3479, 0.6733, 0.6362], ["O", 0.0218, 0.3954, 0.905], ["Al", 0.8546, 0.3717, 0.6901], ["O", 0.3298, 0.8288, 0.7403], ["Mg", 0.1711, 0.0066, 0.6661], ["O", 0.0374, 0.5269, 0.6377], ["Al", 0.4308, 0.9042, 0.8194], ["Mg", 0.7985, 0.4478, 0.8274], ["Mg", 0.4925, 0.6531, 0.9447], ["Mg", 0.0527, 0.3759, 0.7295], ["Al", 0.6439, 0.6966, 0.7546], ["O", 0.8259, 0.6726, 0.6367], ["N", 0.81, 0.8685, 0.7482], ["O", 0.1872, 0.2212, 0.8996], ["O", 0.7112, 0.424, 0.7846], ["Mg", 0.2003, 0.0494, 0.8819], ["O", 0.1884, 0.4528, 0.8591], ["Mg", 0.3329, 0.4642, 0.7684], ["O", 0.5096, 0.6824, 0.7265], ["N", 0.1789, 0.1891, 0.6802], ["Mg", 0.0111, 0.677, 0.6624], ["O", 0.0243, 0.3734, 0.6842], ["Al", 0.2898, 0.5703, 0.8285], ["O", 0.3627, 0.6125, 0.9121], ["O", 0.0014, 0.0, 0.9655], ["Mg", 0.5126, 0.7256, 0.8832], ["O", 0.2259, 0.549, 0.7426], ["O", 0.8887, 0.1699, 0.7902], ["O", 0.1937, 0.4234, 0.8034], ["O", 0.5014, 0.831, 0.6816], ["O", 0.8171, 0.9786, 0.6815], ["O", 0.7966, 0.8341, 0.8259], ["O", 0.8423, 0.1666, 0.6369], ["O", 0.4682, 0.6577, 0.842], ["Mg", 0.8168, 0.6279, 0.7127], ["Mg", 0.3235, 0.9921, 0.9421], ["Al", 0.3305, 0.1504, 0.8129], ["O", 0.3503, 0.3728, 0.7296], ["Al", 0.5081, 0.6823, 0.6588], ["N", 0.8561, 0.3758, 0.7311], ["O", 0.183, 0.8398, 0.6387], ["O", 0.3952, 0.0866, 0.8992], ["O", 0.9837, 0.5031, 0.9628], ["O", 0.6624, 0.8227, 0.6361], ["Al", 0.6124, 0.7613, 0.8169], ["Al", 0.3307, 0.3367, 0.6605], ["Al", 0.545, 0.3484, 0.7629], ["O", 0.6812, 0.6973, 0.8887], ["Mg", 0.4847, 0.2703, 0.8764], ["O", 0.4952, 0.0006, 0.9628], ["O", 0.8456, 0.5674, 0.912], ["O", 0.5065, 0.3806, 0.6806], ["N", 0.0542, 0.8757, 0.8568], ["N", 0.341, 0.1785, 0.9602], ["Al", 0.3508, 0.8545, 0.6646], ["O", 0.5089, 0.515, 0.6348], ["O", 0.6553, 0.3513, 0.6366], ["Mg", 0.6472, 0.9896, 0.9408], ["Mg", 0.1866, 0.6769, 0.7686], ["Mg", 0.9788, 0.3284, 0.9443], ["O", 0.1883, 0.365, 0.6368], ["O", 0.9018, 0.3214, 0.8372], ["O", 0.6624, 0.6625, 0.68]]}, "structure_after_r2scan": {"lattice_angstrom": [[9.228, 5.328, 0.0], [-9.228, 5.328, 0.0], [0.0, 0.0, 45.612]], "sites_fractional": [["Si", 0.0063, 0.5016, 0.6019], ["Si", 0.1699, 0.8324, 0.6019], ["Si", 0.9964, 0.9935, 0.6018], ["Si", 0.1686, 0.3359, 0.6006], ["Si", 0.3361, 0.6669, 0.5998], ["Si", 0.3353, 0.1693, 0.6009], ["Si", 0.5017, 0.5008, 0.5985], ["Si", 0.6667, 0.8303, 0.5998], ["Si", 0.4998, 0.9989, 0.6014], ["Si", 0.6653, 0.334, 0.6011], ["Si", 0.8329, 0.6658, 0.6003], ["Si", 0.8351, 0.1656, 0.6017], ["C", 0.1698, 0.6679, 0.5871], ["C", 0.3339, 0.0007, 0.5879], ["C", 0.1647, 0.165, 0.5884], ["C", 0.3345, 0.5003, 0.5862], ["C", 0.5015, 0.8339, 0.5869], ["C", 0.5002, 0.3336, 0.5861], ["C", 0.6685, 0.6663, 0.5858], ["C", 0.8335, 0.9981, 0.5872], ["C", 0.6671, 0.1666, 0.5883], ["C", 0.8363, 0.4997, 0.5882], ["C", 0.0022, 0.8312, 0.5877], ["C", 0.0011, 0.3336, 0.5876], ["Si", 0.1671, 0.667, 0.5457], ["Si", 0.3333, 1.0, 0.5461], ["Si", 0.1658, 0.1661, 0.5462], ["Si", 0.3332, 0.5, 0.5452], ["Si", 0.5003, 0.8336, 0.5455], ["Si", 0.4999, 0.3331, 0.5453], ["Si", 0.6672, 0.6667, 0.545], ["Si", 0.8334, 0.9996, 0.5459], ["Si", 0.6665, 0.1665, 0.5462], ["Si", 0.8341, 0.4998, 0.5461], ["Si", 0.0006, 0.8329, 0.546], ["Si", 1.0, 0.3334, 0.546], ["C", 0.1667, 0.5, 0.5319], ["C", 0.3333, 0.8333, 0.5319], ["C", 0.1667, 1.0, 0.5319], ["C", 0.3333, 0.3333, 0.5319], ["C", 0.5, 0.6667, 0.5319], ["C", 0.5, 0.1667, 0.5319], ["C", 0.6667, 0.5, 0.5319], ["C", 0.8333, 0.8333, 0.5319], ["C", 0.6667, 1.0, 0.5319], ["C", 0.8333, 0.3333, 0.5319], ["C", 0.0, 0.6667, 0.5319], ["C", 0.0, 0.1667, 0.5319], ["Si", 0.1667, 0.5, 0.4904], ["Si", 0.3333, 0.8333, 0.4904], ["Si", 0.1667, 1.0, 0.4904], ["Si", 0.3333, 0.3333, 0.4904], ["Si", 0.5, 0.6667, 0.4904], ["Si", 0.5, 0.1667, 0.4904], ["Si", 0.6667, 0.5, 0.4904], ["Si", 0.8333, 0.8333, 0.4904], ["Si", 0.6667, 1.0, 0.4904], ["Si", 0.8333, 0.3333, 0.4904], ["Si", 0.0, 0.6667, 0.4904], ["Si", 0.0, 0.1667, 0.4904], ["C", 0.1667, 0.6667, 0.4766], ["C", 0.3333, 0.0, 0.4766], ["C", 0.1667, 0.1667, 0.4766], ["C", 0.3333, 0.5, 0.4766], ["C", 0.5, 0.8333, 0.4766], ["C", 0.5, 0.3333, 0.4766], ["C", 0.6667, 0.6667, 0.4766], ["C", 0.8333, 0.0, 0.4766], ["C", 0.6667, 0.1667, 0.4766], ["C", 0.8333, 0.5, 0.4766], ["C", 0.0, 0.8333, 0.4766], ["C", 0.0, 0.3333, 0.4766], ["Si", 0.1667, 0.6667, 0.4352], ["Si", 0.3333, 0.0, 0.4352], ["Si", 0.1667, 0.1667, 0.4352], ["Si", 0.3333, 0.5, 0.4352], ["Si", 0.5, 0.8333, 0.4352], ["Si", 0.5, 0.3333, 0.4352], ["Si", 0.6667, 0.6667, 0.4352], ["Si", 0.8333, 0.0, 0.4352], ["Si", 0.6667, 0.1667, 0.4352], ["Si", 0.8333, 0.5, 0.4352], ["Si", 0.0, 0.8333, 0.4352], ["Si", 0.0, 0.3333, 0.4352], ["C", 1.0, 0.5, 0.4215], ["C", 0.1667, 0.8333, 0.4215], ["C", 0.0, 0.0, 0.4215], ["C", 0.1667, 0.3333, 0.4215], ["C", 0.3333, 0.6667, 0.4215], ["C", 0.3333, 0.1667, 0.4215], ["C", 0.5, 0.5, 0.4215], ["C", 0.6667, 0.8333, 0.4215], ["C", 0.5, 1.0, 0.4215], ["C", 0.6667, 0.3333, 0.4215], ["C", 0.8333, 0.6667, 0.4215], ["C", 0.8333, 0.1667, 0.4215], ["Si", 1.0, 0.5, 0.38], ["Si", 0.1667, 0.8333, 0.38], ["Si", 0.0, 0.0, 0.38], ["Si", 0.1667, 0.3333, 0.38], ["Si", 0.3333, 0.6667, 0.38], ["Si", 0.3333, 0.1667, 0.38], ["Si", 0.5, 0.5, 0.38], ["Si", 0.6667, 0.8333, 0.38], ["Si", 0.5, 1.0, 0.38], ["Si", 0.6667, 0.3333, 0.38], ["Si", 0.8333, 0.6667, 0.38], ["Si", 0.8333, 0.1667, 0.38], ["C", 0.1667, 0.6667, 0.3662], ["C", 0.3333, 0.0, 0.3662], ["C", 0.1667, 0.1667, 0.3662], ["C", 0.3333, 0.5, 0.3662], ["C", 0.5, 0.8333, 0.3662], ["C", 0.5, 0.3333, 0.3662], ["C", 0.6667, 0.6667, 0.3662], ["C", 0.8333, 0.0, 0.3662], ["C", 0.6667, 0.1667, 0.3662], ["C", 0.8333, 0.5, 0.3662], ["C", 0.0, 0.8333, 0.3662], ["C", 0.0, 0.3333, 0.3662], ["H", 0.1667, 0.6667, 0.3427], ["H", 0.3333, 0.0, 0.3427], ["H", 0.1667, 0.1667, 0.3427], ["H", 0.3333, 0.5, 0.3427], ["H", 0.5, 0.8333, 0.3427], ["H", 0.5, 0.3333, 0.3427], ["H", 0.6667, 0.6667, 0.3427], ["H", 0.8333, 0.0, 0.3427], ["H", 0.6667, 0.1667, 0.3427], ["H", 0.8333, 0.5, 0.3427], ["H", 0.0, 0.8333, 0.3427], ["H", 0.0, 0.3333, 0.3427], ["Si", 0.9984, 0.5013, 0.0005], ["Si", 0.1669, 0.8311, 0.9996], ["Si", 0.9991, 0.0006, 0.0012], ["Si", 0.1625, 0.3321, 0.9984], ["Si", 0.3345, 0.6673, 0.0012], ["Si", 0.3308, 0.1655, 0.9988], ["Si", 0.4978, 0.4991, 0.0011], ["Si", 0.6683, 0.8323, 0.9973], ["Si", 0.4958, 0.9988, 0.9993], ["Si", 0.6643, 0.3349, 0.0008], ["Si", 0.8334, 0.6705, 0.0022], ["Si", 0.8258, 0.1614, 0.9988], ["C", 0.1647, 0.6643, 0.014], ["C", 0.331, 0.9997, 0.0137], ["C", 0.1656, 0.168, 0.0133], ["C", 0.3302, 0.4971, 0.0137], ["C", 0.5026, 0.8352, 0.0133], ["C", 0.4981, 0.3324, 0.0139], ["C", 0.665, 0.6664, 0.0139], ["C", 0.8313, 0.9994, 0.0135], ["C", 0.6638, 0.1674, 0.013], ["C", 0.8325, 0.5012, 0.0137], ["C", 0.0008, 0.8342, 0.0143], ["C", 0.9954, 0.332, 0.0123], ["Si", 0.1662, 0.6661, 0.0553], ["Si", 0.3328, 0.9999, 0.0548], ["Si", 0.1667, 0.1671, 0.0549], ["Si", 0.3323, 0.4988, 0.0551], ["Si", 0.5013, 0.8341, 0.0547], ["Si", 0.4993, 0.3325, 0.0553], ["Si", 0.6661, 0.6672, 0.0552], ["Si", 0.8322, 0.9997, 0.0548], ["Si", 0.6659, 0.1665, 0.0548], ["Si", 0.8332, 0.5001, 0.0555], ["Si", 0.0006, 0.8338, 0.0554], ["Si", 0.9993, 0.3329, 0.0546], ["C", 0.1667, 0.5, 0.0689], ["C", 0.3333, 0.8333, 0.0689], ["C", 0.1667, 1.0, 0.0689], ["C", 0.3333, 0.3333, 0.0689], ["C", 0.5, 0.6667, 0.0689], ["C", 0.5, 0.1667, 0.0689], ["C", 0.6667, 0.5, 0.0689], ["C", 0.8333, 0.8333, 0.0689], ["C", 0.6667, 1.0, 0.0689], ["C", 0.8333, 0.3333, 0.0689], ["C", 0.0, 0.6667, 0.0689], ["C", 0.0, 0.1667, 0.0689], ["Si", 0.1667, 0.5, 0.1104], ["Si", 0.3333, 0.8333, 0.1104], ["Si", 0.1667, 1.0, 0.1104], ["Si", 0.3333, 0.3333, 0.1104], ["Si", 0.5, 0.6667, 0.1104], ["Si", 0.5, 0.1667, 0.1104], ["Si", 0.6667, 0.5, 0.1104], ["Si", 0.8333, 0.8333, 0.1104], ["Si", 0.6667, 1.0, 0.1104], ["Si", 0.8333, 0.3333, 0.1104], ["Si", 0.0, 0.6667, 0.1104], ["Si", 0.0, 0.1667, 0.1104], ["C", 0.1667, 0.6667, 0.1242], ["C", 0.3333, 0.0, 0.1242], ["C", 0.1667, 0.1667, 0.1242], ["C", 0.3333, 0.5, 0.1242], ["C", 0.5, 0.8333, 0.1242], ["C", 0.5, 0.3333, 0.1242], ["C", 0.6667, 0.6667, 0.1242], ["C", 0.8333, 0.0, 0.1242], ["C", 0.6667, 0.1667, 0.1242], ["C", 0.8333, 0.5, 0.1242], ["C", 0.0, 0.8333, 0.1242], ["C", 0.0, 0.3333, 0.1242], ["Si", 0.1667, 0.6667, 0.1656], ["Si", 0.3333, 0.0, 0.1656], ["Si", 0.1667, 0.1667, 0.1656], ["Si", 0.3333, 0.5, 0.1656], ["Si", 0.5, 0.8333, 0.1656], ["Si", 0.5, 0.3333, 0.1656], ["Si", 0.6667, 0.6667, 0.1656], ["Si", 0.8333, 0.0, 0.1656], ["Si", 0.6667, 0.1667, 0.1656], ["Si", 0.8333, 0.5, 0.1656], ["Si", 0.0, 0.8333, 0.1656], ["Si", 0.0, 0.3333, 0.1656], ["C", 1.0, 0.5, 0.1793], ["C", 0.1667, 0.8333, 0.1793], ["C", 0.0, 0.0, 0.1793], ["C", 0.1667, 0.3333, 0.1793], ["C", 0.3333, 0.6667, 0.1793], ["C", 0.3333, 0.1667, 0.1793], ["C", 0.5, 0.5, 0.1793], ["C", 0.6667, 0.8333, 0.1793], ["C", 0.5, 1.0, 0.1793], ["C", 0.6667, 0.3333, 0.1793], ["C", 0.8333, 0.6667, 0.1793], ["C", 0.8333, 0.1667, 0.1793], ["Si", 1.0, 0.5, 0.2208], ["Si", 0.1667, 0.8333, 0.2208], ["Si", 0.0, 0.0, 0.2208], ["Si", 0.1667, 0.3333, 0.2208], ["Si", 0.3333, 0.6667, 0.2208], ["Si", 0.3333, 0.1667, 0.2208], ["Si", 0.5, 0.5, 0.2208], ["Si", 0.6667, 0.8333, 0.2208], ["Si", 0.5, 1.0, 0.2208], ["Si", 0.6667, 0.3333, 0.2208], ["Si", 0.8333, 0.6667, 0.2208], ["Si", 0.8333, 0.1667, 0.2208], ["C", 0.1667, 0.6667, 0.2346], ["C", 0.3333, 0.0, 0.2346], ["C", 0.1667, 0.1667, 0.2346], ["C", 0.3333, 0.5, 0.2346], ["C", 0.5, 0.8333, 0.2346], ["C", 0.5, 0.3333, 0.2346], ["C", 0.6667, 0.6667, 0.2346], ["C", 0.8333, 0.0, 0.2346], ["C", 0.6667, 0.1667, 0.2346], ["C", 0.8333, 0.5, 0.2346], ["C", 0.0, 0.8333, 0.2346], ["C", 0.0, 0.3333, 0.2346], ["H", 0.1667, 0.6667, 0.2581], ["H", 0.3333, 0.0, 0.2581], ["H", 0.1667, 0.1667, 0.2581], ["H", 0.3333, 0.5, 0.2581], ["H", 0.5, 0.8333, 0.2581], ["H", 0.5, 0.3333, 0.2581], ["H", 0.6667, 0.6667, 0.2581], ["H", 0.8333, 0.0, 0.2581], ["H", 0.6667, 0.1667, 0.2581], ["H", 0.8333, 0.5, 0.2581], ["H", 0.0, 0.8333, 0.2581], ["H", 0.0, 0.3333, 0.2581], ["Mg", 0.1284, 0.2134, 0.8554], ["Al", 0.3225, 0.6728, 0.7199], ["N", 0.3505, 0.2489, 0.7841], ["Mg", 0.672, 0.0113, 0.6611], ["O", 0.9421, 0.6507, 0.7471], ["O", 0.8149, 0.4995, 0.6797], ["Al", 0.1637, 0.1242, 0.7701], ["Al", 0.1848, 0.1854, 0.7184], ["O", 0.1011, 0.0105, 0.8012], ["O", 0.4974, 0.4923, 0.9648], ["O", 0.9346, 0.0403, 0.8491], ["O", 0.2536, 0.6837, 0.8097], ["O", 0.1821, 0.0277, 0.7382], ["Mg", 0.5014, 0.1749, 0.6656], ["Al", 0.6621, 0.5105, 0.8902], ["O", 0.8417, 0.6755, 0.9651], ["Al", 0.6603, 0.4953, 0.6579], ["Mg", 0.1515, 0.1563, 0.9422], ["O", 0.6685, 0.3652, 0.9634], ["O", 0.2848, 0.1659, 0.8499], ["O", 0.6408, 0.3984, 0.8598], ["Al", 0.367, 0.8881, 0.8917], ["Al", 0.6746, 0.1779, 0.728], ["O", 0.3412, 0.1819, 0.6369], ["O", 0.1745, 0.8219, 0.9644], ["O", 0.677, 0.1812, 0.6868], ["O", 0.9771, 0.5534, 0.857], ["O", 0.1934, 0.7739, 0.9076], ["O", 0.8108, 0.1543, 0.9627], ["Mg", 0.1342, 0.7366, 0.8408], ["O", 0.5192, 0.1787, 0.7405], ["O", 0.9418, 0.8666, 0.9126], ["Mg", 0.7798, 0.0552, 0.8275], ["N", 0.0482, 0.1728, 0.7462], ["Al", 0.9848, 0.4007, 0.867], ["O", 0.3679, 0.9954, 0.8116], ["Al", 0.8335, 0.8274, 0.6634], ["O", 0.7025, 0.0361, 0.7367], ["O", 0.9733, 0.4719, 0.7881], ["O", 0.615, 0.508, 0.7373], ["Al", 0.171, 0.4988, 0.6619], ["O", 0.5141, 0.3761, 0.911], ["Al", 0.8553, 0.8392, 0.9461], ["O", 0.5832, 0.8889, 0.8189], ["Mg", 0.3435, 0.9907, 0.729], ["O", 0.9822, 0.9699, 0.6377], ["O", 0.3528, 0.5045, 0.6783], ["Mg", 0.8373, 0.8397, 0.8755], ["Al", 0.8504, 0.4699, 0.7617], ["O", 0.5155, 0.6155, 0.7849], ["Mg", 0.665, 0.8666, 0.7127], ["O", 0.3398, 0.6643, 0.9663], ["O", 0.4932, 0.9898, 0.6378], ["N", 0.6812, 0.826, 0.9593], ["Mg", 0.9845, 0.1538, 0.6653], ["O", 0.3421, 0.8165, 0.8571], ["Mg", 0.9859, 0.8523, 0.7351], ["Al", 0.831, 0.5197, 0.9483], ["Al", 0.8513, 0.0398, 0.756], ["Al", 0.4742, 0.4858, 0.7086], ["O", 0.2156, 0.6635, 0.6845], ["O", 0.3406, 0.9833, 0.6845], ["Al", 0.9762, 0.3173, 0.8014], ["O", 0.1412, 0.3199, 0.9622], ["O", 0.9627, 0.803, 0.6875], ["Mg", 0.2001, 0.398, 0.9013], ["Mg", 0.9953, 0.7015, 0.8914], ["O", 0.5244, 0.8896, 0.9049], ["Al", 0.9638, 0.9095, 0.8276], ["Al", 0.492, 0.3389, 0.9478], ["Mg", 0.2096, 0.6615, 0.9379], ["O", 0.3439, 0.6664, 0.6364], ["O", 0.9944, 0.3651, 0.9043], ["Al", 0.8437, 0.3551, 0.69], ["O", 0.3098, 0.8032, 0.7412], ["Mg", 0.1644, 0.9908, 0.666], ["O", 0.0336, 0.5176, 0.6377], ["Al", 0.4074, 0.8633, 0.8209], ["Mg", 0.7787, 0.4251, 0.8283], ["Mg", 0.4861, 0.6486, 0.9426], ["Mg", 0.0355, 0.3496, 0.7295], ["Al", 0.6258, 0.6724, 0.754], ["O", 0.8219, 0.6638, 0.6369], ["N", 0.793, 0.8422, 0.7474], ["O", 0.1636, 0.197, 0.9], ["O", 0.6917, 0.3984, 0.7847], ["Mg", 0.1625, 0.0118, 0.8838], ["O", 0.1605, 0.4198, 0.8586], ["Mg", 0.3109, 0.4317, 0.7688], ["O", 0.4921, 0.6602, 0.7259], ["N", 0.1716, 0.1735, 0.6805], ["Mg", 0.0032, 0.6638, 0.6624], ["O", 0.015, 0.3591, 0.6841], ["Al", 0.2643, 0.5334, 0.828], ["O", 0.3388, 0.5871, 0.9121], ["O", 0.9967, 0.9932, 0.9651], ["Mg", 0.4804, 0.7005, 0.8815], ["O", 0.2073, 0.5223, 0.7431], ["O", 0.865, 0.1358, 0.7898], ["O", 0.1683, 0.3869, 0.8032], ["O", 0.5004, 0.8202, 0.6805], ["O", 0.8123, 0.9656, 0.6815], ["O", 0.7724, 0.7873, 0.8251], ["O", 0.8374, 0.1573, 0.637], ["O", 0.4423, 0.6144, 0.8412], ["Mg", 0.8025, 0.6066, 0.7133], ["Mg", 0.3245, 0.9922, 0.9433], ["Al", 0.3032, 0.1144, 0.814], ["O", 0.3371, 0.35, 0.7303], ["Al", 0.5036, 0.6693, 0.6587], ["N", 0.841, 0.3539, 0.7309], ["O", 0.1765, 0.829, 0.6387], ["O", 0.3646, 0.0512, 0.8994], ["O", 0.9804, 0.4994, 0.9624], ["O", 0.6589, 0.8137, 0.636], ["Al", 0.5891, 0.7208, 0.8169], ["Al", 0.3215, 0.3215, 0.6606], ["Al", 0.524, 0.3185, 0.7635], ["O", 0.6526, 0.6716, 0.8889], ["Mg", 0.4531, 0.2397, 0.8768], ["O", 0.4941, 0.0014, 0.9636], ["O", 0.8199, 0.5452, 0.9116], ["O", 0.4988, 0.3679, 0.6805], ["N", 0.031, 0.8403, 0.8564], ["N", 0.3363, 0.1745, 0.9611], ["Al", 0.3476, 0.8392, 0.6646], ["O", 0.5064, 0.5088, 0.6348], ["O", 0.65, 0.3426, 0.6365], ["Mg", 0.6373, 0.9796, 0.9411], ["Mg", 0.1612, 0.6489, 0.7682], ["Mg", 0.9687, 0.3174, 0.9445], ["O", 0.1826, 0.3541, 0.6369], ["O", 0.8754, 0.2835, 0.8369], ["O", 0.6575, 0.6521, 0.6798]]}, "definitions": "The barrier for holes is the channel's valence edge less the insulator's, and that for electrons is the insulator's conduction edge less the channel's. By our own rule, the glass's valence edge passes over one filled level for every 20 anions, which in oxides usually puts it 0.2 to 0.7 eV under the highest, and with nitrogen can put it further. Its conduction edge passes over up to as many empty levels that are spread over fewer than ten atoms.", "run_times": ["r²SCAN and HSE06 on the channel's crystal (8 atoms): 8 s on 16 vCPUs (Intel Xeon).", "melt, quench and vibrations of the glass with PET-MAD, 6 runs (127 atoms): 1,495 to 3,050 s each on 4 vCPUs (AMD EPYC, Intel Xeon).", "r²SCAN relaxation of the glass in the DFT code, 6 runs (127 atoms): 108 to 503 s each on 16 vCPUs (Intel Xeon).", "levels of the glass in the DFT code, once with HSE06 and twice with dielectric-dependent PBE0, 6 runs (127 atoms): 316 to 411 s each on 16 vCPUs (Intel Xeon).", "melt and quench of the insulator on the channel with PET-MAD, 10 runs (302 atoms): 860 to 1,791 s each on 16 vCPUs (AMD EPYC, Intel Xeon).", "r²SCAN relaxation of the stack in the DFT code, 10 runs (398 atoms): 168 to 480 s each on 16 vCPUs (Intel Xeon)."]}